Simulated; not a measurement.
{"formula": "Sr4ZnIn3", "space_group": "P4/mmm", "property": "surface energy and work function", "of": {"face": "(0 0 1)", "termination": "half a plane of Zn, with Sr at 1.90 Å beneath it as cut"}, "method": {"name": "r²SCAN on a slab", "program": "dft", "known_error": "In our r²SCAN tests, work functions were 0.2 eV too low on average and up to 0.7 (37 faces of 16 crystals), and five elements' mean surface energies within 21% of measurement; compounds' are untested."}, "notes": ["The surface stress is rough: in our test on one face of a metal, it went from 0.8 to 1.9 N/m with the mesh and the thickness.", "The cut leaves half of one plane on each side, and a face that ends in a whole plane can have very different values.", "The cut breaks 24.9 Sr–Zn (3.41 Å) and 6.2 Sr–Sr (3.80 Å) bonds per nm², for the two new faces together.", "The slab is bare and stoichiometric. A learned potential (PET-OMat) chose its cut and starting positions, from which r²SCAN relaxed it. A reconstruction may have been missed, and no other thickness was tried."], "values": {"surface_energy_J_per_m2": 0.77, "work_function_eV": 3.49, "tensile_surface_stress_averaged_over_directions_N_per_m": -0.2, "outer_atoms_move_out_from_slab_middle_A": {"Zn": -0.14}}, "structure": {"cell": {"a": 4.012, "c": 16.161}, "sites": [["Sr", "2g", 0, 0, 0.1174], ["Sr", "2g", 0, 0, 0.3737], ["Zn", "1c", 0.5, 0.5, 0], ["In", "1d", 0.5, 0.5, 0.5], ["In", "2h", 0.5, 0.5, 0.2469]], "relaxed_in": "r²SCAN", "starting_structure": "a calculated one from the Alexandria database", "slab": {"atoms": 16, "thickness_A": 16.2, "surface_cell": {"a": 4.01, "b": 8.02, "gamma": 90.0}}}, "ground_state": {"method": "r²SCAN", "program": "dft", "energy_above_hull_meV_per_atom": 34, "magnetic_order": "none"}, "notes_on_the_results": {"notes": ["Another cut of this face gives 0.74 J/m², as the mean of its two sides."]}, "run_times": {"this_property": ["The learned potential PET-OMat, first guess at the structure, which DFT may not use (8 atoms): 8 s on 4 vCPUs (AMD EPYC).", "The learned potential PET-OMat, screening and relaxations of candidate slabs, 3 runs (at most 112 atoms): from 31 s (1 face) to 3.5 min (15 faces) on 16 vCPUs, summing to 4.9 min.", "r²SCAN relaxation in a fixed cell, 5 runs (cell with vacuum): from 14 s (16 atoms, 45 k-points, 5 steps) to 67 s (24 atoms, 27 k-points, 5 steps) on 16 vCPUs, summing to 3.6 min.", "r²SCAN relaxation in a fixed cell (8 atoms, 81 k-points, cell with vacuum, 4 steps): 54 s on 4 vCPUs (Intel Xeon).", "r²SCAN single point, 9 runs: from 13 s (16 atoms, 98 k-points, cell with vacuum) to 2.9 min (24 atoms, 56 k-points, cell with vacuum) on 16 vCPUs, summing to 6.8 min.", "r²SCAN single point (8 atoms, 196 k-points, cell with vacuum): 54 s on 4 vCPUs (Intel Xeon).", "Together these used 4.2 vCPU-hours.", "These runs were for 6 cuts of its faces together."]}}